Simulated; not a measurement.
{"formula": "Na3LiNp2Te6", "space_group": "C2/m", "property": "Mössbauer parameters", "of": {"nucleus": "237Np"}, "method": {"name": "r²SCAN+rVV10", "program": "dft", "known_error": "In our tests its isomer shifts missed 6 measured ones by 6 mm/s on average, of a range of 92."}, "notes": ["The parameters are for atoms at rest. They are calculated with harder PAW data than usual. Velocities are for the γ ray of 59.54 keV. The coupling is eQVzz, for the ground level's tabulated quadrupole moment Q of +3886 mb (Stone, IAEA, INDC(NDS)-0833, 2021).", "The isomer shift is against NpAl₂, from the density at the nucleus by a straight line that is fitted to the measured shifts of 6 sites. So few sites, of which only one is in a metal, make the known error itself unsure. The one of Np(VI) was missed by 16 mm/s when it was left out of the fit. We haven't compared this nucleus's calculated couplings with measured ones.", "Spin–orbit coupling is left out, which can move the gradients at and beside Np and Te. In our tests it moved some heavy elements' by next to nothing, and Bi's in Bi₂Se₃ by over half.", "The gradients are those of the magnetic state, whose order, uneven filling of the orbitals or slight distortion can give a site a gradient or an asymmetry that the structure's symmetry forbids.", "The remaining notes are on the crystal's structure and ground state.", "A partly filled 5f shell has several states in r²SCAN, and a calculation can end in one that is up to 0.1 eV per atom above the lowest, with another gap and another ranking of the magnetic orders. In our tests, r²SCAN's volumes for metals with moments on uranium, plutonium or americium ran from 6% too small to 15% too large.", "The ground state's moments on neptunium are the spins alone, without the orbital moments that spin–orbit coupling brings. The real moments on neptunium, and their order, may be quite different, and in many such metals they vanish.", "DFT can miss strong correlation in the 5f bands of neptunium, so the real states at the Fermi level may be quite different.", "r²SCAN+rVV10 can give a metal moments that are too large, or that the real one lacks, and can choose the wrong order."], "caution": "The crystal's structure or ground state is in some doubt; see the notes after the results.", "structure": {"cell": {"a": 7.594, "b": 13.153, "c": 7.861, "beta": 108.78}, "sites": [["Na", "2a", 0, 0, 0], ["Na", "4g", 0, 0.3352, 0], ["Li", "2d", 0, 0.5, 0.5], ["Np", "4h", 0, 0.1669, 0.5], ["Te", "4i", 0.2389, 0, 0.7349], ["Te", "8j", 0.2478, 0.3304, 0.7343]], "relaxed_in": "r²SCAN+rVV10", "starting_structure": "a calculated one from the Alexandria database"}, "values": {"sites": {"Np": {"isomer_shift_mm_per_s": 7, "quadrupole_coupling_mm_per_s": null}}}, "ground_state": {"method": "r²SCAN+rVV10", "program": "dft", "energy_above_hull_meV_per_atom": 46, "magnetic_order": "ferromagnetic", "kind_of_order_is_decided_in_this_method": false}, "notes_on_the_results": {"notes": ["At Np the calculation gives a quadrupole coupling eQVzz of +3.09 mm/s, from Vzz = +1.58 at 54° to its shortest bond (to Te) and η = 0.20, with Vzz in 10²¹ V/m².", "No quadrupole coupling is given as a value, since the f shell may be partly filled, and this calculation can't be relied on for which of its orbitals are filled.", "No hyperfine field is given, since at Np it usually comes mostly from the 5f electrons' orbital moment, which needs spin–orbit coupling.", "The remaining notes are on the crystal's structure and ground state.", "The magnetic order is undecided, since the states that were compared may fill their orbitals differently."]}, "run_times": {"this_property": ["r²SCAN+rVV10 single point with electric field gradients, 2 runs (12 atoms, spin-polarised, 800 eV cutoff): 2.3 min (256 k-points) and 20 min (525 k-points) on 16 vCPUs."]}}